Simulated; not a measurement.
{"formula": "Sc5HfPt6", "space_group": "Immm", "property": "relaxed structure and formation energy", "method": {"name": "r²SCAN", "program": "our DFT code", "known_error": "On alloys and other crystals with few anions or none in our tests, it missed measured formation enthalpies by 0.05 eV per atom and volumes by 1.5% on average. Its competing phases and elements may have used any of our builds. Put on one zero, their energies agreed within 0.13 meV per atom in nine of ten, but about one magnetic run in fifty ended in another state."}, "notes": ["A learned potential took the relaxation's first steps, and DFT finished it. No distortion of lower symmetry was looked for, except any that an order of spins or orbitals brings, so the crystal may be unstable against one.", "The values with spin–orbit coupling rest on a further run, with no atom moved. All the others leave it out. In our tests on six compounds, our DFT code and VASP differed by 0.01 eV per atom on average in the coupling's effect on the formation energy.", "The hull is built from a list of measured and predicted phases of these elements, in the same method. Most of those were relaxed by a learned potential and then loosely by DFT, which in a few left the potential's cell as it was.", "In our tests the cohesive energies of 22 transition metals missed by 0.4 eV per atom on average, and a compound carries its elements' errors in proportion.", "The states at the Fermi level are averaged over about 0.1 eV.", "A label such as Sc1 counts that element's sites, in the structure's order.", "The formation energy is relative to hcp Sc (ferromagnetic in r²SCAN, unlike the real metal; the moments lower that metal by about 40 meV per Sc atom), hcp Hf and fcc Pt.", "Our list of phases has no other structure of this formula, so none was compared."], "structure": {"cell": {"a": 4.644, "b": 6.625, "c": 13.955}, "sites": [["Sc", "2a", 0, 0, 0], ["Sc", "4i", 0, 0, 0.3293], ["Sc", "4j", 0.5, 0, 0.166], ["Hf", "2d", 0.5, 0, 0.5], ["Pt", "4h", 0, 0.2379, 0.5], ["Pt", "8l", 0, 0.2534, 0.1617]], "relaxed_in": "r²SCAN", "before_relaxation": {"source": "a calculated one from the Alexandria database", "space_group": "Immm", "cell": {"a": 4.675, "b": 6.636, "c": 14.038}, "sites": [["Sc", "2a", 0, 0, 0], ["Sc", "4i", 0, 0, 0.3297], ["Sc", "4j", 0.5, 0, 0.1662], ["Hf", "2d", 0.5, 0, 0.5], ["Pt", "4h", 0, 0.2398, 0.5], ["Pt", "8l", 0, 0.2537, 0.1619]]}}, "values": {"formation_energy_eV_per_atom": -1.261, "energy_above_hull_meV_per_atom": 42, "cohesive_energy_eV_per_atom": 6.31, "band_gap_eV": 0.0, "states_at_fermi_level_per_eV_per_atom": 0.65, "unenhanced_sommerfeld_coefficient_mJ_per_K2_per_mol_of_atoms": 1.54, "density_g_per_cm3": 12.17, "volume_Å3_per_atom": 17.89, "magnetic_order": "none", "formation_energy_with_spin_orbit_eV_per_atom": -1.239, "band_gap_with_spin_orbit_eV": 0.0, "states_at_fermi_level_with_spin_orbit_per_eV_per_atom": 0.61, "dimensions_of_bonding": 3, "is_polar": false, "nearest_neighbours_Å": {"Hf–Pt": 2.79, "Sc–Pt": 2.81}, "neighbours": {"Sc1": "8 Pt (4 at 2.81 and 4 at 2.90 Å), 4 Sc at 3.28 Å and 2 Hf at 3.31 Å", "Sc2": "8 Pt (4 at 2.84, 2 at 2.86 and 2 at 2.88 Å), 4 Sc (2 at 3.25 and 2 at 3.31 Å) and 2 Hf at 3.33 Å", "Sc3": "8 Pt (4 at 2.87, 2 at 2.90 and 2 at 2.91 Å) and 6 Sc (2 at 3.25, 2 at 3.28 and 2 at 3.31 Å)", "Hf": "8 Pt (4 at 2.79 and 4 at 2.81 Å) and 6 Sc (2 at 3.31 and 4 at 3.33 Å)", "Pt1": "2 Hf at 2.81 Å, 6 Sc (2 at 2.86 and 4 at 2.90 Å) and 5 Pt (1 at 3.15 and 4 at 3.24 Å)", "Pt2": "1 Hf at 2.79 Å, 7 Sc at 2.81 to 2.91 Å and 6 Pt at 3.24 to 3.39 Å"}, "lowest_mixture_of_other_formulas": [{"formula": "ScPt", "space_group": "Cmcm", "share_of_atoms": 0.833, "formation_energy_eV_per_atom": -1.32, "structure_is_from": "OQMD"}, {"formula": "HfPt", "space_group": "Cmcm", "share_of_atoms": 0.167, "formation_energy_eV_per_atom": -1.221, "structure_is_from": "the Materials Project"}], "energy_above_that_mixture_meV_per_atom": 42}, "notes_on_the_results": {"notes": ["The ScPt in the mixture lies 15 meV per atom below a measured form, which is in space group Pm-3m (COD 1523662).", "No lower state came from starting with parallel or opposed spins."]}, "run_times": {"relaxation_and_ground_state": ["The learned potential PET-MAD, first guess at the structure, which DFT may not use (12 atoms): 10 s on 4 vCPUs (Intel Xeon).", "Our DFT code, r²SCAN single point, 10 runs (12 atoms): from 12 s (144 k-points, light settings) to 33 s (144 k-points, spin-polarised, light settings) on 4 vCPUs (AMD EPYC), summing to 4.0 min.", "Our DFT code, r²SCAN single point (12 atoms, 432 k-points): 12 s on 16 vCPUs (AMD EPYC).", "Our DFT code, r²SCAN relaxation (12 atoms, 200 k-points, 5 steps): 12 s on 16 vCPUs (AMD EPYC).", "Our DFT code, r²SCAN single point with band energies (12 atoms, 192 k-points, bands at 175 k-points): 21 s on 16 vCPUs (AMD EPYC).", "Our DFT code, r²SCAN single point with density of states (12 atoms, 135 k-points, 1,080-point k-mesh for the density of states): 18 s on 16 vCPUs (AMD EPYC).", "Our DFT code, r²SCAN+SOC single point with density of states (12 atoms, 135 k-points, 1,080-point k-mesh for the density of states): 56 s on 16 vCPUs (AMD EPYC).", "Together these used 48 vCPU-minutes."]}}